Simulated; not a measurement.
{"formula": "NaCuRhF6", "space_group": "P4_2nm", "property": "band gap", "method": {"name": "HSE06, without phonons or spin–orbit coupling", "program": "dft", "known_error": "In our tests on 44 magnetic insulators of 3d metals, HSE06 missed the measured gap, mostly an edge of absorption, by 0.7 eV on average, and was usually too wide."}, "notes": ["Whether the gap is direct is judged in the zone of the magnetic cell, which is twice as large as the crystal's primitive cell and folds its bands.", "Excitations within a partly filled d shell can absorb light far below this gap.", "The remaining notes are on the crystal's structure and ground state.", "r²SCAN can choose the wrong magnetic order, or give one to a crystal that really has none."], "caution": "The crystal's structure or ground state is in some doubt; see the notes after the results.", "structure": {"cell": {"a": 4.753, "c": 9.661}, "sites": [["Na", "2a", 0, 0, 0], ["Cu", "2a", 0, 0, 0.3291], ["Rh", "2a", 0, 0, 0.6704], ["F", "4c", 0.1811, 0.1811, 0.5117], ["F", "4c", 0.2104, 0.2104, 0.8231], ["F", "4c", 0.2069, 0.2069, 0.1751]], "relaxed_in": "r²SCAN", "starting_structure": "a calculated one from the Alexandria database"}, "values": {"band_gap_eV": 3.21, "gap_type": "direct", "least_direct_gap_eV": 3.21, "sizes_of_the_largest_moments_within_atomic_spheres_μB": {"Cu": 0.84}}, "ground_state": {"method": "r²SCAN", "program": "dft", "energy_above_hull_meV_per_atom": 25, "band_gap_eV": 0.63, "magnetic_order": "antiferromagnetic", "kind_of_order_is_decided_in_this_method": false}, "notes_on_the_results": {"notes": ["The remaining notes are on the crystal's structure and ground state.", "The magnetic order is undecided, since the lowest states are too close to rank with confidence.", "The gap depends on the order: in r²SCAN and on the same k-points, another state, with a net moment of 1.0 μB per formula unit, has a gap that is 0.26 eV narrower."]}, "run_times": {"this_property": ["HSE06 single point with band energies (36 atoms, 45 k-points, bands at 7 k-points, spin-polarised): 3.4 min on 32 vCPUs (Intel Xeon)."]}}